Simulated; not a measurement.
{"formula": "TiMnFeSi", "space_group": "F-43m", "property": "magnetic ground state among collinear orders", "method": {"name": "r²SCAN", "program": "dft", "known_error": "On metals of V to Ni other than oxides and halides in our tests, it told rightly whether a magnet has a net moment or is an antiferromagnet in 82 of 96, made strong magnets' net moments 14% too large on average, and gave moments to 13 of 22 that have no magnetic order. Its competing phases and elements may have used any of our builds. Put on one zero, their energies agreed within 0.13 meV per atom in nine of ten, but about one magnetic run in fifty ended in another state."}, "notes": ["The moments are spins alone, and a site's is that within a sphere whose radius is about 0.4 of its atom's shortest bond.", "Moments that are too large can reverse the polarisation's sign, as they do in iron.", "r²SCAN puts the magnetic metals Cr, Fe and Co too low in energy beside many of their compounds, so one that has been made can seem unstable, most of all where that element is among its competing phases.", "In our tests r²SCAN made most magnetic metals' net moments too large, a few by over half. A weak moment can be several times too large, and even a large one may not be real."], "caution": "Some of these results are doubtful; see the notes after them.", "values": {"magnetic_order": "ferromagnetic", "kind_of_order_is_decided_in_this_method": true, "net_moment_μB_per_formula_unit": 1.0, "magnetisation_T": 0.25, "site_moments_μB": {"Ti": -0.27, "Mn": 0.83, "Fe": 0.53, "Si": -0.03}, "spin_polarisation_at_fermi_level_percent": -98, "list_of_orders": [{"order": "parallel spins", "energy_meV_per_magnetic_atom": 0}, {"order": "spins opposed in 2/3 of the Mn–Mn pairs at 4.03 Å (no moment on Fe)", "energy_meV_per_magnetic_atom": 34}, {"order": "spins opposed in half of the Fe–Mn pairs at 2.85 Å and half of the Mn–Mn pairs at 4.03 Å (0.4 μB on Fe)", "energy_meV_per_magnetic_atom": 41}]}, "structure": {"cell": {"a": 5.693}, "sites": [["Ti", "4a", 0, 0, 0], ["Mn", "4c", 0.25, 0.25, 0.25], ["Fe", "4d", 0.75, 0.75, 0.75], ["Si", "4b", 0.5, 0.5, 0.5]], "relaxed_in": "r²SCAN", "starting_structure": "a calculated one from the Open Quantum Materials Database"}, "ground_state": {"method": "r²SCAN", "program": "dft", "energy_above_hull_meV_per_atom": 101}, "notes_on_the_results": {"notes": ["By their coarse meshes of k-points, the list's energies can be several meV off.", "The polarisation is averaged over about 0.1 eV, and is negative since it favours the minority spin.", "The opposed moments on Ti are too small to count in the order's name, and over 0.5 μB they would make it ferrimagnetic.", "This is the lowest state found from 14 collinear starts. The list's distances and energies, per Mn or Fe atom, are from rougher runs with fewer k-points, on the structure relaxed from parallel spins. With the two compared states relaxed and with the full k-points, the best other state (spins opposed in 2/3 of the Fe–Mn pairs at 2.85 Å and 2/3 of Mn–Mn at 4.03 Å) lies 32 meV per Mn or Fe atom higher. The list leaves out the state without moments, which lies at +57.", "The majority spin has a gap of 0.79 eV, with the Fermi level within 0.05 eV of its lower edge."]}}